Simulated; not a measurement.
{"formula": "ErTiGe", "space_group": "P4/nmm", "property": "a calculation that gave no result", "of": {"calculation": "the spins' linear response", "settings": {"transition": "Curie", "functional": "r2SCAN"}}, "method": {"name": "the spins' linear response, for the crystal as relaxed in r²SCAN", "program": "our DFT code"}, "notes": ["The remaining notes are on the crystal's structure and ground state.", "Er is calculated as trivalent, with its 4f electrons held in the core, so their moment and levels are left out. Its PAW file is pslibrary's, regenerated with an added f projector that was set by agreement with VASP.", "r²SCAN can give a metal moments that are too large, or that the real one lacks, and can choose the wrong order."], "caution": "The crystal's structure or ground state is in some doubt; see the notes after the results.", "structure": {"origin_choice": 2, "cell": {"a": 4.015, "c": 7.628}, "sites": [["Er", "2c", 0.25, 0.25, 0.3473], ["Ti", "2a", 0.75, 0.25, 0], ["Ge", "2c", 0.25, 0.25, 0.7535]], "relaxed_in": "r²SCAN", "starting_structure": "a measured one from the Crystallography Open Database"}, "ground_state": {"method": "r²SCAN", "program": "our DFT code", "energy_above_hull_meV_per_atom": 0, "magnetic_order_without_4f_moments": "ferromagnetic"}, "notes_on_the_results": {"notes": ["The calculation in r²SCAN gave no ordering temperature. The response couldn't be completed, as happens where a moment dies on the finer mesh or the state is unstable, so there are no values.", "The remaining notes are on the crystal's structure and ground state.", "Learned potentials relaxed some other structures of this formula and put them higher, and DFT didn't calculate them, so one may still be lower."]}, "run_times": {"this_calculation": ["Our DFT code, r²SCAN single point (6 atoms, 128 k-points, spin-polarised, light settings): 9 s on 4 vCPUs (AMD EPYC).", "Our DFT code, r²SCAN single point with exchange couplings, stopped by an error (6 atoms, 864 k-points, spin-polarised): 92 s on 16 vCPUs (AMD EPYC).", "Together these used 25 vCPU-minutes."]}}